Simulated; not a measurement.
{"formula": "Nb6InSn", "space_group": "Amm2", "property": "optical response and colour of a metal", "method": {"name": "r²SCAN", "program": "dft", "known_error": "In our tests on 21 metals, its reflectance near 633 nm missed the measured one by 4 percentage points in the median, but by 19 to 28 in copper, TiN and AuAl₂, and in an earlier test by 38 in VN."}, "notes": ["The spectrum is that of independent particles, without local fields or spin–orbit coupling. The free electrons' damping isn't calculated, but taken as 0.1 eV. The transitions between bands are smeared by 0.1 eV, and their lifetimes, which would smooth peaks and dips, are left out.", "A reflectance is a flat surface's at normal incidence, and the colour is that of its mirror reflection in daylight. They and ε are means over polarisations. The film is free-standing and has that mean ε, and the sunlight is AM1.5G. The sphere is far smaller than the wavelength, and a value for a range is a mean over photon energy. The dip is the lowest clear local minimum from 390 to 750 nm, and its place is only rough.", "The lowest plasmon is taken as the first energy at which ε₁ rises through zero with an ε₂ under 2, or under 5 if that zero is sharp. The strongest peak of energy loss can lie far higher. Over 8 eV ε₁ often grazes zero, so the plasmon can be many eV wide, and another zero could have counted. Its energy hasn't been tested against measurement."], "structure": {"cell": {"a": 4.817, "b": 6.348, "c": 9.809}, "sites": [["Nb", "2a", 0, 0, 0], ["Nb", "2b", 0.5, 0, 0.2649], ["Nb", "4d", 0, 0.2452, 0.2372], ["Nb", "4e", 0.5, 0.2475, 0.0292], ["In", "2a", 0, 0, 0.4819], ["Sn", "2b", 0.5, 0, 0.7844]], "relaxed_in": "r²SCAN", "starting_structure": "a calculated one from the Alexandria database"}, "values": {"unscreened_plasma_energy_of_free_electrons_eV": 2.99, "least_unscreened_plasma_energy_over_polarisations_eV": 2.35, "polarisation_of_plasmon_and_onset": "along a", "lowest_plasmon_eV": 19.48, "interband_onset_eV": null, "reflectance_percent": {"450 nm": 51, "550 nm": 53, "633 nm": 56, "650 nm": 57}, "permittivity_at_633_nm": {"ε1": 0.19, "ε2": 24}, "dip_in_reflectance": {"wavelength_nm": 470, "reflectance_percent": 50}, "interband_ε2": {"0.5 eV": 53, "0.75 eV": 63, "1 eV": 48, "1.25 eV": 42, "1.5 eV": 35, "2 eV": 23, "3 eV": 22, "5 eV": 12}, "colour_CIELAB": {"L*": 78, "a*": 2, "b*": 2, "C*": 2}, "sunlight_absorbed_by_an_opaque_piece_percent": 41, "daylight_through_a_10_nm_film_percent": 20, "width_of_hyperbolic_range_eV": 0.0, "absorption_of_a_small_sphere_in_water_um2_per_um3": {"400 to 700 nm": 11, "700 to 1350 nm": 3.8}, "mean_interband_ε2_from_800_to_2500_nm": 49}, "ground_state": {"method": "r²SCAN", "program": "dft", "energy_above_hull_meV_per_atom": 21, "magnetic_order": "none"}, "notes_on_the_results": {"notes": ["The free electrons' plasma energy is 2.99 eV (3.5 along a, 2.9 along b and 2.3 along c). The plasmon is given for light polarised along a, where the crystal conducts best. That polarisation's ε₁ first rises through zero at 0.53 eV, but with an ε₂ of 65 that is too damped to count as a plasmon. The lowest zero that is sharp, or has little loss, is the plasmon at 19.48 eV.", "For light polarised along a, the ε₂ of the transitions between bands is already over 1 at 0.3 eV, the lowest energy that is looked at, so no onset is given. A clear window, in which it stays under 1 just above the plasmon, is looked for only where the plasmon lies under 5 eV.", "At 633 nm, by axis, ε is −0.94 + 26i along a, −0.03 + 19i along b and 1.5 + 26i along c. Depending on the polarisation, it reflects 58% along a, 53% along b and 57% along c, a contrast of 5 points.", "The absorption of a small sphere of it in water has no strong, clear peak between 0.5 and 5 eV, but rises to 44 μm² per μm³ by 5 eV. The sphere's plasmon needs ε₁ near −3.5 and a small ε₂.", "From 1.10 eV to 2.00 eV, ε₁ is negative for one polarisation and positive for another, and that is the widest of several such stretches. But to count as hyperbolic it has to be larger in size than ε₂ in both, and no such range is 0.05 eV wide. Within that stretch it comes nearest at 1.68 eV, where ε is 0.35 + 33i along a, −2.4 + 29i along b and 2.0 + 32i along c."]}, "run_times": {"this_property": ["r²SCAN single point with independent-particle optics (8 atoms, 420 k-points, 210-point k-mesh for the optics, 128 bands, k·p interpolation between the k-points): 2.2 min on 4 vCPUs (Intel Xeon)."]}}